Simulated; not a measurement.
{"material": "amorphous Ti₀.₈Tb₀.₂O₁.₁₆N₀.₅ on GaN", "family": "amorphous insulators on GaN and silicon carbide", "design": {"channel": "GaN", "host": "Ti", "guest": "Tb", "share": 0.2, "nitrogen": 0.3}, "what": "one periodic stack of amorphous Ti₀.₈Tb₀.₂O₁.₁₆N₀.₅ and GaN(0001), with two interfaces", "formula": "Ga120Tb8Ti32H18N142O52", "method": "Quenched from the melt with the learned potential PET-MAD, and partly relaxed in r²SCAN (our DFT code) with the channel's inner planes held. The barriers use this stack's line-up, HSE06 edges for the channel, and dielectric-dependent PBE0 edges for the vibrating glass. The channel is two mirrored halves, whose backs are capped with hydrogen and face each other across a gap.", "check_against_measurements": {"summary": "Barriers for holes were compared with 18 photoemission values from three groups, mostly of simple oxides on GaN. A change of insulator within one group's values was 0.63 eV off, against 1.03 eV for predicting no change, but among the metal oxides alone it was hardly better than predicting no change. Barriers for electrons failed the same check (1.6 eV off, no better than no change), and oxynitrides, the interface's own dipole and the other properties are unchecked.", "properties": {"barrier for holes": {"bar": "missed, with an error in a change of 0.63 eV, where 0.5 was allowed and predicting no change gives 1.03", "least_change_taken_as_resolved": "0.65 eV"}}, "failed": {"barrier for electrons": "an error in a change of 1.63 eV, against a bar of 0.50 and 1.60 for predicting no change"}}, "known_limit": "Against 12 measured cases on GaN and SiC, ten of this method's conduction edges were within about 0.8 eV, as often high as low. MgO's was about 3 eV too low, and that of an oxide of Al and Ti 1.5 eV too high. So a change in the barrier for electrons between insulators was no better than predicting none. Where our DFT code holds a lanthanide's 4f shell in the core, it uses pslibrary's PAW files with an added f projector. That projector was set by agreement with VASP, so a repeat in VASP isn't wholly independent.", "caveats": ["The learned potential treated Tb as Y. DFT has Tb with its 4f shell in the core, so the edges leave out any 4f levels.", "By our own rule, a cell is partly crystallised if its cations' strongest Bragg peak is over half a perfect crystal's. Glassy ones have 0.15 to 0.4 of it, and some lie between.", "The hybrid's gaps of these glasses can miss those of real films by about 2 eV either way. Silica's is 9.9 eV against a measured 8.9 (Afanas'ev and Stesmans, 2000), and MgO's barriers on GaN are 2.3 eV for holes and 0.1 for electrons, against a measured 1.2 and 2.8 (Supardan and colleagues, 2019)."], "against_photoemission": "This very pair wasn't compared. In the check's TiO₂ on GaN, the insulator's conduction edge over the channel's valence edge is 0.53 eV above one group's measured value, and the barrier for holes is 0.34 eV above one group's measured value. Nitrogen moves the valence edge, and this design may miss by another amount.", "quench_ps": 13.8, "partly_crystallised": false, "strongest_bragg_peak_of_the_cations": 0.229, "barriers_ev": {"electrons": 0.414, "holes": -0.364}, "r2scan_gap_at_one_k_point_ev": 1.938, "largest_force_left_ev_angstrom": 0.076, "structure_from_learned_potential": {"lattice_angstrom": [[9.567, 5.524, 0.0], [-9.567, 5.524, 0.0], [0.0, 0.0, 43.822]], "sites_fractional": [["Ga", 0.9993, 0.495, 0.6418], ["Ga", 0.1752, 0.832, 0.6425], ["Ga", 0.9973, 0.9973, 0.6373], ["Ga", 0.1704, 0.3356, 0.6387], ["Ga", 0.3378, 0.6681, 0.6391], ["Ga", 0.3344, 0.1645, 0.6382], ["Ga", 0.5072, 0.501, 0.6402], ["Ga", 0.6684, 0.8319, 0.6386], ["Ga", 0.5037, 0.9964, 0.6423], ["Ga", 0.6682, 0.3303, 0.6415], ["Ga", 0.8341, 0.6655, 0.6403], ["Ga", 0.8326, 0.165, 0.6423], ["N", 0.1659, 0.6616, 0.6265], ["N", 0.3371, 0.9977, 0.6262], ["N", 0.1672, 0.1651, 0.6247], ["N", 0.339, 0.5014, 0.625], ["N", 0.502, 0.8329, 0.6247], ["N", 0.5027, 0.3316, 0.6259], ["N", 0.6709, 0.6666, 0.6245], ["N", 0.8346, 0.0029, 0.6244], ["N", 0.667, 0.1648, 0.6261], ["N", 0.8341, 0.4982, 0.6266], ["N", 0.0055, 0.8311, 0.6268], ["N", 0.9996, 0.3305, 0.6264], ["Ga", 0.1661, 0.6657, 0.5815], ["Ga", 0.334, 0.9989, 0.5814], ["Ga", 0.1668, 0.1667, 0.5804], ["Ga", 0.3346, 0.5006, 0.5807], ["Ga", 0.5003, 0.8337, 0.5807], ["Ga", 0.501, 0.3335, 0.5811], ["Ga", 0.6672, 0.6667, 0.5806], ["Ga", 0.8332, 0.0013, 0.5805], ["Ga", 0.6666, 0.1662, 0.5817], ["Ga", 0.8333, 0.4994, 0.5816], ["Ga", 0.0011, 0.8324, 0.5814], ["Ga", 0.9991, 0.3326, 0.5815], ["N", 0.0, 0.5, 0.5664], ["N", 0.1667, 0.8333, 0.5664], ["N", 0.0, 0.0, 0.5664], ["N", 0.1667, 0.3333, 0.5664], ["N", 0.3333, 0.6667, 0.5664], ["N", 0.3333, 0.1667, 0.5664], ["N", 0.5, 0.5, 0.5664], ["N", 0.6667, 0.8333, 0.5664], ["N", 0.5, 0.0, 0.5664], ["N", 0.6667, 0.3333, 0.5664], ["N", 0.8333, 0.6667, 0.5664], ["N", 0.8333, 0.1667, 0.5664], ["Ga", 0.0, 0.5, 0.5217], ["Ga", 0.1667, 0.8333, 0.5217], ["Ga", 0.0, 0.0, 0.5217], ["Ga", 0.1667, 0.3333, 0.5217], ["Ga", 0.3333, 0.6667, 0.5217], ["Ga", 0.3333, 0.1667, 0.5217], ["Ga", 0.5, 0.5, 0.5217], ["Ga", 0.6667, 0.8333, 0.5217], ["Ga", 0.5, 0.0, 0.5217], ["Ga", 0.6667, 0.3333, 0.5217], ["Ga", 0.8333, 0.6667, 0.5217], ["Ga", 0.8333, 0.1667, 0.5217], ["N", 0.1667, 0.6667, 0.5071], ["N", 0.3333, 1.0, 0.5071], ["N", 0.1667, 0.1667, 0.5071], ["N", 0.3333, 0.5, 0.5071], ["N", 0.5, 0.8333, 0.5071], ["N", 0.5, 0.3333, 0.5071], ["N", 0.6667, 0.6667, 0.5071], ["N", 0.8333, 1.0, 0.5071], ["N", 0.6667, 0.1667, 0.5071], ["N", 0.8333, 0.5, 0.5071], ["N", 0.0, 0.8333, 0.5071], ["N", 1.0, 0.3333, 0.5071], ["Ga", 0.1667, 0.6667, 0.4625], ["Ga", 0.3333, 1.0, 0.4625], ["Ga", 0.1667, 0.1667, 0.4625], ["Ga", 0.3333, 0.5, 0.4625], ["Ga", 0.5, 0.8333, 0.4625], ["Ga", 0.5, 0.3333, 0.4625], ["Ga", 0.6667, 0.6667, 0.4625], ["Ga", 0.8333, 1.0, 0.4625], ["Ga", 0.6667, 0.1667, 0.4625], ["Ga", 0.8333, 0.5, 0.4625], ["Ga", 0.0, 0.8333, 0.4625], ["Ga", 1.0, 0.3333, 0.4625], ["N", 0.0, 0.5, 0.4479], ["N", 0.1667, 0.8333, 0.4479], ["N", 0.0, 0.0, 0.4479], ["N", 0.1667, 0.3333, 0.4479], ["N", 0.3333, 0.6667, 0.4479], ["N", 0.3333, 0.1667, 0.4479], ["N", 0.5, 0.5, 0.4479], ["N", 0.6667, 0.8333, 0.4479], ["N", 0.5, 0.0, 0.4479], ["N", 0.6667, 0.3333, 0.4479], ["N", 0.8333, 0.6667, 0.4479], ["N", 0.8333, 0.1667, 0.4479], ["Ga", 0.0, 0.5, 0.4032], ["Ga", 0.1667, 0.8333, 0.4032], ["Ga", 0.0, 0.0, 0.4032], ["Ga", 0.1667, 0.3333, 0.4032], ["Ga", 0.3333, 0.6667, 0.4032], ["Ga", 0.3333, 0.1667, 0.4032], ["Ga", 0.5, 0.5, 0.4032], ["Ga", 0.6667, 0.8333, 0.4032], ["Ga", 0.5, 0.0, 0.4032], ["Ga", 0.6667, 0.3333, 0.4032], ["Ga", 0.8333, 0.6667, 0.4032], ["Ga", 0.8333, 0.1667, 0.4032], ["N", 0.1667, 0.6667, 0.3886], ["N", 0.3333, 1.0, 0.3886], ["N", 0.1667, 0.1667, 0.3886], ["N", 0.3333, 0.5, 0.3886], ["N", 0.5, 0.8333, 0.3886], ["N", 0.5, 0.3333, 0.3886], ["N", 0.6667, 0.6667, 0.3886], ["N", 0.8333, 1.0, 0.3886], ["N", 0.6667, 0.1667, 0.3886], ["N", 0.8333, 0.5, 0.3886], ["N", 0.0, 0.8333, 0.3886], ["N", 1.0, 0.3333, 0.3886], ["H", 0.3333, 1.0, 0.3653], ["H", 0.1667, 0.1667, 0.3653], ["H", 0.3333, 0.5, 0.3653], ["H", 0.5, 0.8333, 0.3653], ["H", 0.6667, 0.6667, 0.3653], ["H", 0.6667, 0.1667, 0.3653], ["H", 0.8333, 0.5, 0.3653], ["H", 0.0, 0.8333, 0.3653], ["H", 1.0, 0.3333, 0.3653], ["Ga", 0.9999, 0.4995, 0.0006], ["Ga", 0.1626, 0.8352, 0.0022], ["Ga", 0.0001, 0.0006, 0.9991], ["Ga", 0.1639, 0.3334, 0.9994], ["Ga", 0.3308, 0.6673, 0.002], ["Ga", 0.3294, 0.1662, 0.9964], ["Ga", 0.496, 0.5057, 0.9987], ["Ga", 0.664, 0.8371, 0.9996], ["Ga", 0.4961, 0.0015, 0.9998], ["Ga", 0.663, 0.3331, 0.0075], ["Ga", 0.8259, 0.668, 0.0008], ["Ga", 0.8326, 0.1676, 0.0003], ["N", 0.1635, 0.6678, 0.0159], ["N", 0.3317, 0.003, 0.0144], ["N", 0.1655, 0.1674, 0.0143], ["N", 0.3298, 0.4992, 0.0153], ["N", 0.4979, 0.8363, 0.0147], ["N", 0.4963, 0.3365, 0.0129], ["N", 0.6615, 0.6691, 0.0148], ["N", 0.8333, 0.0009, 0.0143], ["N", 0.6644, 0.1669, 0.0153], ["N", 0.8306, 0.5015, 0.0147], ["N", 0.9935, 0.8318, 0.0149], ["N", 0.9976, 0.3329, 0.0149], ["Ga", 0.1666, 0.667, 0.0599], ["Ga", 0.3335, 0.0011, 0.059], ["Ga", 0.1665, 0.1667, 0.0586], ["Ga", 0.3326, 0.4994, 0.0594], ["Ga", 0.5001, 0.8337, 0.0593], ["Ga", 0.4969, 0.3335, 0.0593], ["Ga", 0.6656, 0.667, 0.0592], ["Ga", 0.834, 0.9997, 0.0589], ["Ga", 0.6666, 0.165, 0.0603], ["Ga", 0.8348, 0.5018, 0.0601], ["Ga", 0.9992, 0.8338, 0.0595], ["Ga", 0.0004, 0.3331, 0.0593], ["N", 0.0, 0.5, 0.0739], ["N", 0.1667, 0.8333, 0.0739], ["N", 0.0, 0.0, 0.0739], ["N", 0.1667, 0.3333, 0.0739], ["N", 0.3333, 0.6667, 0.0739], ["N", 0.3333, 0.1667, 0.0739], ["N", 0.5, 0.5, 0.0739], ["N", 0.6667, 0.8333, 0.0739], ["N", 0.5, 0.0, 0.0739], ["N", 0.6667, 0.3333, 0.0739], ["N", 0.8333, 0.6667, 0.0739], ["N", 0.8333, 0.1667, 0.0739], ["Ga", 0.0, 0.5, 0.1185], ["Ga", 0.1667, 0.8333, 0.1185], ["Ga", 0.0, 0.0, 0.1185], ["Ga", 0.1667, 0.3333, 0.1185], ["Ga", 0.3333, 0.6667, 0.1185], ["Ga", 0.3333, 0.1667, 0.1185], ["Ga", 0.5, 0.5, 0.1185], ["Ga", 0.6667, 0.8333, 0.1185], ["Ga", 0.5, 0.0, 0.1185], ["Ga", 0.6667, 0.3333, 0.1185], ["Ga", 0.8333, 0.6667, 0.1185], ["Ga", 0.8333, 0.1667, 0.1185], ["N", 0.1667, 0.6667, 0.1331], ["N", 0.3333, 1.0, 0.1331], ["N", 0.1667, 0.1667, 0.1331], ["N", 0.3333, 0.5, 0.1331], ["N", 0.5, 0.8333, 0.1331], ["N", 0.5, 0.3333, 0.1331], ["N", 0.6667, 0.6667, 0.1331], ["N", 0.8333, 1.0, 0.1331], ["N", 0.6667, 0.1667, 0.1331], ["N", 0.8333, 0.5, 0.1331], ["N", 0.0, 0.8333, 0.1331], ["N", 1.0, 0.3333, 0.1331], ["Ga", 0.1667, 0.6667, 0.1778], ["Ga", 0.3333, 1.0, 0.1778], ["Ga", 0.1667, 0.1667, 0.1778], ["Ga", 0.3333, 0.5, 0.1778], ["Ga", 0.5, 0.8333, 0.1778], ["Ga", 0.5, 0.3333, 0.1778], ["Ga", 0.6667, 0.6667, 0.1778], ["Ga", 0.8333, 1.0, 0.1778], ["Ga", 0.6667, 0.1667, 0.1778], ["Ga", 0.8333, 0.5, 0.1778], ["Ga", 0.0, 0.8333, 0.1778], ["Ga", 1.0, 0.3333, 0.1778], ["N", 0.0, 0.5, 0.1924], ["N", 0.1667, 0.8333, 0.1924], ["N", 0.0, 0.0, 0.1924], ["N", 0.1667, 0.3333, 0.1924], ["N", 0.3333, 0.6667, 0.1924], ["N", 0.3333, 0.1667, 0.1924], ["N", 0.5, 0.5, 0.1924], ["N", 0.6667, 0.8333, 0.1924], ["N", 0.5, 0.0, 0.1924], ["N", 0.6667, 0.3333, 0.1924], ["N", 0.8333, 0.6667, 0.1924], ["N", 0.8333, 0.1667, 0.1924], ["Ga", 0.0, 0.5, 0.2371], ["Ga", 0.1667, 0.8333, 0.2371], ["Ga", 0.0, 0.0, 0.2371], ["Ga", 0.1667, 0.3333, 0.2371], ["Ga", 0.3333, 0.6667, 0.2371], ["Ga", 0.3333, 0.1667, 0.2371], ["Ga", 0.5, 0.5, 0.2371], ["Ga", 0.6667, 0.8333, 0.2371], ["Ga", 0.5, 0.0, 0.2371], ["Ga", 0.6667, 0.3333, 0.2371], ["Ga", 0.8333, 0.6667, 0.2371], ["Ga", 0.8333, 0.1667, 0.2371], ["N", 0.1667, 0.6667, 0.2517], ["N", 0.3333, 1.0, 0.2517], ["N", 0.1667, 0.1667, 0.2517], ["N", 0.3333, 0.5, 0.2517], ["N", 0.5, 0.8333, 0.2517], ["N", 0.5, 0.3333, 0.2517], ["N", 0.6667, 0.6667, 0.2517], ["N", 0.8333, 1.0, 0.2517], ["N", 0.6667, 0.1667, 0.2517], ["N", 0.8333, 0.5, 0.2517], ["N", 0.0, 0.8333, 0.2517], ["N", 1.0, 0.3333, 0.2517], ["H", 0.3333, 1.0, 0.2749], ["H", 0.1667, 0.1667, 0.2749], ["H", 0.3333, 0.5, 0.2749], ["H", 0.5, 0.8333, 0.2749], ["H", 0.6667, 0.6667, 0.2749], ["H", 0.6667, 0.1667, 0.2749], ["H", 0.8333, 0.5, 0.2749], ["H", 0.0, 0.8333, 0.2749], ["H", 1.0, 0.3333, 0.2749], ["O", 0.3526, 0.6654, 0.682], ["O", 0.7238, 0.6537, 0.8317], ["O", 0.8071, 0.1685, 0.6853], ["N", 0.646, 0.1879, 0.7473], ["O", 0.0892, 0.8228, 0.7898], ["Ti", 0.6661, 0.532, 0.7103], ["O", 0.9893, 0.3711, 0.8684], ["Ti", 0.6665, 0.8294, 0.76], ["O", 0.4916, 0.5438, 0.9569], ["O", 0.9972, 0.8494, 0.7277], ["N", 0.5074, 0.9787, 0.6854], ["O", 0.1602, 0.4288, 0.8117], ["O", 0.999, 0.0085, 0.6802], ["Ti", 0.4919, 0.1594, 0.8384], ["O", 0.6634, 0.4909, 0.7838], ["O", 0.5277, 0.3232, 0.8238], ["Ti", 0.6621, 0.0049, 0.9369], ["Ti", 0.3577, 0.8177, 0.711], ["Ti", 0.6286, 0.6498, 0.8683], ["O", 0.0756, 0.1421, 0.7994], ["O", 0.6929, 0.9922, 0.7813], ["N", 0.5599, 0.118, 0.8021], ["N", 0.3247, 0.1639, 0.9538], ["Ti", 0.5725, 0.2789, 0.7794], ["O", 0.2674, 0.8054, 0.9099], ["Ti", 0.5578, 0.5414, 0.8088], ["O", 0.2096, 0.5532, 0.909], ["Ti", 0.1568, 0.6731, 0.941], ["Ti", 0.6868, 0.3754, 0.8825], ["O", 0.361, 0.8244, 0.7929], ["Tb", 0.0801, 0.6098, 0.8704], ["O", 0.2031, 0.8107, 0.6839], ["O", 0.2149, 0.6732, 0.7365], ["N", 0.5314, 0.8477, 0.7371], ["O", 0.9915, 0.999, 0.8494], ["N", 0.9949, 0.6679, 0.9139], ["Ti", 0.8644, 0.0005, 0.8185], ["Tb", 0.0759, 0.9885, 0.7667], ["O", 0.6664, 0.3247, 0.6845], ["O", 0.7014, 0.6918, 0.7319], ["O", 0.5403, 0.6789, 0.7869], ["Ti", 0.8446, 0.8466, 0.7055], ["N", 0.484, 0.2236, 0.8826], ["Tb", 0.8744, 0.6048, 0.8077], ["Ti", 0.3111, 0.4898, 0.9357], ["N", 0.7345, 0.9191, 0.8527], ["N", 0.6322, 0.5118, 0.8915], ["O", 0.0385, 0.1564, 0.9046], ["O", 0.1509, 0.8241, 0.9599], ["Ti", 0.3557, 0.3154, 0.753], ["O", 0.8203, 0.4918, 0.7285], ["O", 0.518, 0.0213, 0.9578], ["Ti", 0.1599, 0.1674, 0.694], ["Ti", 0.7959, 0.2115, 0.7738], ["Ti", 0.8299, 0.3425, 0.7101], ["O", 0.3157, 0.7359, 0.8554], ["O", 0.8667, 0.1764, 0.8164], ["Ti", 0.1788, 0.17, 0.9351], ["O", 0.8308, 0.6705, 0.6834], ["O", 0.8135, 0.1568, 0.9585], ["O", 0.8431, 0.4849, 0.8514], ["Tb", 0.9605, 0.2996, 0.9206], ["N", 0.6624, 0.8485, 0.9559], ["N", 0.3798, 0.1808, 0.7706], ["N", 0.1969, 0.3407, 0.6816], ["N", 0.4639, 0.5201, 0.8486], ["O", 0.3431, 0.4907, 0.7375], ["O", 0.3686, 0.9573, 0.7386], ["O", 0.254, 0.2251, 0.8521], ["O", 0.0824, 0.8073, 0.8519], ["Ti", 0.6754, 0.9822, 0.7024], ["O", 0.3048, 0.6501, 0.9602], ["Ti", 0.8693, 0.3264, 0.8373], ["O", 0.3111, 0.1507, 0.6811], ["O", 0.0912, 0.6227, 0.818], ["Ti", 0.6578, 0.7036, 0.9342], ["Tb", 0.2987, 0.5995, 0.7766], ["O", 0.18, 0.1819, 0.7351], ["Ti", 0.8923, 0.9919, 0.8871], ["N", 0.9941, 0.5057, 0.9578], ["Tb", 0.4789, 0.1531, 0.7111], ["Ti", 0.1533, 0.9944, 0.8602], ["Ti", 0.0057, 0.8463, 0.9271], ["Ti", 0.5032, 0.9776, 0.7698], ["O", 0.8526, 0.881, 0.7889], ["N", 0.773, 0.3607, 0.9163], ["N", 0.8311, 0.82, 0.9084], ["Ti", 0.2079, 0.8102, 0.8161], ["O", 0.0259, 0.9958, 0.957], ["O", 0.3082, 0.0063, 0.8368], ["N", 0.522, 0.5132, 0.6834], ["O", 0.9724, 0.4741, 0.6845], ["O", 0.8166, 0.9641, 0.7318], ["Ti", 0.3555, 0.5083, 0.6968], ["Tb", 0.3826, 0.0405, 0.9205], ["Ti", 0.8558, 0.5291, 0.9373], ["O", 0.5213, 0.6861, 0.9035], ["O", 0.8258, 0.3723, 0.7964], ["Ti", 0.3883, 0.7551, 0.8916], ["O", 0.9161, 0.2978, 0.7427], ["N", 0.7056, 0.8617, 0.6801], ["Ti", 0.6665, 0.0303, 0.8701], ["N", 0.7886, 0.0832, 0.9017], ["N", 0.5248, 0.9485, 0.8986], ["N", 0.1688, 0.3348, 0.9557], ["O", 0.3218, 0.359, 0.9092], ["O", 0.3628, 0.4026, 0.7908], ["Tb", 0.0296, 0.6734, 0.7146], ["O", 0.6908, 0.2106, 0.8561], ["Ti", 0.4172, 0.3565, 0.8751], ["O", 0.7951, 0.6504, 0.958], ["O", 0.526, 0.3701, 0.7327], ["N", 0.1499, 0.9916, 0.9033], ["Ti", 0.2076, 0.302, 0.8174]]}, "structure_after_r2scan": {"lattice_angstrom": [[9.567, 5.524, 0.0], [-9.567, 5.524, 0.0], [0.0, 0.0, 43.822]], "sites_fractional": [["Ga", 0.9951, 0.4955, 0.6421], ["Ga", 0.1713, 0.8317, 0.6423], ["Ga", 0.9939, 0.9977, 0.6368], ["Ga", 0.1668, 0.336, 0.6386], ["Ga", 0.334, 0.6685, 0.6387], ["Ga", 0.3291, 0.1644, 0.638], ["Ga", 0.5036, 0.501, 0.6403], ["Ga", 0.665, 0.8324, 0.6381], ["Ga", 0.5006, 0.997, 0.6418], ["Ga", 0.6644, 0.3312, 0.6411], ["Ga", 0.8302, 0.6654, 0.6403], ["Ga", 0.8289, 0.1654, 0.6417], ["N", 0.1624, 0.6615, 0.6263], ["N", 0.3335, 0.9983, 0.6261], ["N", 0.1634, 0.1657, 0.6243], ["N", 0.336, 0.5019, 0.6249], ["N", 0.4985, 0.833, 0.6244], ["N", 0.4983, 0.3314, 0.6257], ["N", 0.6677, 0.6666, 0.6244], ["N", 0.8313, 0.0034, 0.624], ["N", 0.6642, 0.1659, 0.6258], ["N", 0.8308, 0.4989, 0.6264], ["N", 0.002, 0.8313, 0.6268], ["N", 0.9962, 0.3314, 0.6264], ["Ga", 0.1655, 0.6655, 0.5816], ["Ga", 0.3337, 0.9991, 0.5814], ["Ga", 0.1665, 0.1669, 0.5802], ["Ga", 0.3344, 0.5007, 0.5808], ["Ga", 0.4999, 0.8338, 0.5806], ["Ga", 0.5005, 0.3335, 0.5811], ["Ga", 0.6669, 0.6666, 0.5806], ["Ga", 0.8328, 0.0014, 0.5803], ["Ga", 0.6662, 0.1663, 0.5816], ["Ga", 0.833, 0.4997, 0.5816], ["Ga", 0.0007, 0.8323, 0.5815], ["Ga", 0.9986, 0.3329, 0.5815], ["N", 0.0, 0.5, 0.5664], ["N", 0.1667, 0.8333, 0.5664], ["N", 0.0, 0.0, 0.5664], ["N", 0.1667, 0.3333, 0.5664], ["N", 0.3333, 0.6667, 0.5664], ["N", 0.3333, 0.1667, 0.5664], ["N", 0.5, 0.5, 0.5664], ["N", 0.6667, 0.8333, 0.5664], ["N", 0.5, 0.0, 0.5664], ["N", 0.6667, 0.3333, 0.5664], ["N", 0.8333, 0.6667, 0.5664], ["N", 0.8333, 0.1667, 0.5664], ["Ga", 0.0, 0.5, 0.5217], ["Ga", 0.1667, 0.8333, 0.5217], ["Ga", 0.0, 0.0, 0.5217], ["Ga", 0.1667, 0.3333, 0.5217], ["Ga", 0.3333, 0.6667, 0.5217], ["Ga", 0.3333, 0.1667, 0.5217], ["Ga", 0.5, 0.5, 0.5217], ["Ga", 0.6667, 0.8333, 0.5217], ["Ga", 0.5, 0.0, 0.5217], ["Ga", 0.6667, 0.3333, 0.5217], ["Ga", 0.8333, 0.6667, 0.5217], ["Ga", 0.8333, 0.1667, 0.5217], ["N", 0.1667, 0.6667, 0.5071], ["N", 0.3333, 1.0, 0.5071], ["N", 0.1667, 0.1667, 0.5071], ["N", 0.3333, 0.5, 0.5071], ["N", 0.5, 0.8333, 0.5071], ["N", 0.5, 0.3333, 0.5071], ["N", 0.6667, 0.6667, 0.5071], ["N", 0.8333, 1.0, 0.5071], ["N", 0.6667, 0.1667, 0.5071], ["N", 0.8333, 0.5, 0.5071], ["N", 0.0, 0.8333, 0.5071], ["N", 1.0, 0.3333, 0.5071], ["Ga", 0.1667, 0.6667, 0.4625], ["Ga", 0.3333, 1.0, 0.4625], ["Ga", 0.1667, 0.1667, 0.4625], ["Ga", 0.3333, 0.5, 0.4625], ["Ga", 0.5, 0.8333, 0.4625], ["Ga", 0.5, 0.3333, 0.4625], ["Ga", 0.6667, 0.6667, 0.4625], ["Ga", 0.8333, 1.0, 0.4625], ["Ga", 0.6667, 0.1667, 0.4625], ["Ga", 0.8333, 0.5, 0.4625], ["Ga", 0.0, 0.8333, 0.4625], ["Ga", 1.0, 0.3333, 0.4625], ["N", 0.0, 0.5, 0.4479], ["N", 0.1667, 0.8333, 0.4479], ["N", 0.0, 0.0, 0.4479], ["N", 0.1667, 0.3333, 0.4479], ["N", 0.3333, 0.6667, 0.4479], ["N", 0.3333, 0.1667, 0.4479], ["N", 0.5, 0.5, 0.4479], ["N", 0.6667, 0.8333, 0.4479], ["N", 0.5, 0.0, 0.4479], ["N", 0.6667, 0.3333, 0.4479], ["N", 0.8333, 0.6667, 0.4479], ["N", 0.8333, 0.1667, 0.4479], ["Ga", 0.0, 0.5, 0.4032], ["Ga", 0.1667, 0.8333, 0.4032], ["Ga", 0.0, 0.0, 0.4032], ["Ga", 0.1667, 0.3333, 0.4032], ["Ga", 0.3333, 0.6667, 0.4032], ["Ga", 0.3333, 0.1667, 0.4032], ["Ga", 0.5, 0.5, 0.4032], ["Ga", 0.6667, 0.8333, 0.4032], ["Ga", 0.5, 0.0, 0.4032], ["Ga", 0.6667, 0.3333, 0.4032], ["Ga", 0.8333, 0.6667, 0.4032], ["Ga", 0.8333, 0.1667, 0.4032], ["N", 0.1667, 0.6667, 0.3886], ["N", 0.3333, 1.0, 0.3886], ["N", 0.1667, 0.1667, 0.3886], ["N", 0.3333, 0.5, 0.3886], ["N", 0.5, 0.8333, 0.3886], ["N", 0.5, 0.3333, 0.3886], ["N", 0.6667, 0.6667, 0.3886], ["N", 0.8333, 1.0, 0.3886], ["N", 0.6667, 0.1667, 0.3886], ["N", 0.8333, 0.5, 0.3886], ["N", 0.0, 0.8333, 0.3886], ["N", 1.0, 0.3333, 0.3886], ["H", 0.3333, 1.0, 0.3653], ["H", 0.1667, 0.1667, 0.3653], ["H", 0.3333, 0.5, 0.3653], ["H", 0.5, 0.8333, 0.3653], ["H", 0.6667, 0.6667, 0.3653], ["H", 0.6667, 0.1667, 0.3653], ["H", 0.8333, 0.5, 0.3653], ["H", 0.0, 0.8333, 0.3653], ["H", 1.0, 0.3333, 0.3653], ["Ga", 0.0046, 0.4995, 0.0005], ["Ga", 0.1673, 0.8349, 0.0017], ["Ga", 0.0054, 0.0008, 0.9987], ["Ga", 0.1693, 0.3338, 0.9995], ["Ga", 0.3352, 0.6673, 0.0022], ["Ga", 0.3341, 0.1662, 0.9962], ["Ga", 0.501, 0.5062, 0.9989], ["Ga", 0.6686, 0.8377, 0.9994], ["Ga", 0.5003, 0.001, 0.9993], ["Ga", 0.6662, 0.3328, 0.007], ["Ga", 0.8297, 0.6668, 0.001], ["Ga", 0.8358, 0.1669, 0.0005], ["N", 0.1677, 0.668, 0.0159], ["N", 0.3359, 0.0025, 0.0143], ["N", 0.1699, 0.1673, 0.0144], ["N", 0.3346, 0.4998, 0.0155], ["N", 0.5022, 0.8366, 0.0148], ["N", 0.5002, 0.337, 0.0134], ["N", 0.6661, 0.6699, 0.015], ["N", 0.8382, 0.0011, 0.0143], ["N", 0.6676, 0.1667, 0.0152], ["N", 0.8347, 0.5007, 0.0148], ["N", 0.998, 0.8314, 0.0147], ["N", 0.0018, 0.3325, 0.0149], ["Ga", 0.1671, 0.6671, 0.0597], ["Ga", 0.334, 0.001, 0.0587], ["Ga", 0.167, 0.1667, 0.0585], ["Ga", 0.3331, 0.4994, 0.0594], ["Ga", 0.5005, 0.8339, 0.0591], ["Ga", 0.4974, 0.3336, 0.0591], ["Ga", 0.666, 0.6673, 0.0592], ["Ga", 0.8346, 0.9997, 0.0588], ["Ga", 0.6667, 0.1649, 0.06], ["Ga", 0.8351, 0.5016, 0.06], ["Ga", 0.9999, 0.8339, 0.0592], ["Ga", 0.0009, 0.3331, 0.0592], ["N", 0.0, 0.5, 0.0739], ["N", 0.1667, 0.8333, 0.0739], ["N", 0.0, 0.0, 0.0739], ["N", 0.1667, 0.3333, 0.0739], ["N", 0.3333, 0.6667, 0.0739], ["N", 0.3333, 0.1667, 0.0739], ["N", 0.5, 0.5, 0.0739], ["N", 0.6667, 0.8333, 0.0739], ["N", 0.5, 0.0, 0.0739], ["N", 0.6667, 0.3333, 0.0739], ["N", 0.8333, 0.6667, 0.0739], ["N", 0.8333, 0.1667, 0.0739], ["Ga", 0.0, 0.5, 0.1185], ["Ga", 0.1667, 0.8333, 0.1185], ["Ga", 0.0, 0.0, 0.1185], ["Ga", 0.1667, 0.3333, 0.1185], ["Ga", 0.3333, 0.6667, 0.1185], ["Ga", 0.3333, 0.1667, 0.1185], ["Ga", 0.5, 0.5, 0.1185], ["Ga", 0.6667, 0.8333, 0.1185], ["Ga", 0.5, 0.0, 0.1185], ["Ga", 0.6667, 0.3333, 0.1185], ["Ga", 0.8333, 0.6667, 0.1185], ["Ga", 0.8333, 0.1667, 0.1185], ["N", 0.1667, 0.6667, 0.1331], ["N", 0.3333, 1.0, 0.1331], ["N", 0.1667, 0.1667, 0.1331], ["N", 0.3333, 0.5, 0.1331], ["N", 0.5, 0.8333, 0.1331], ["N", 0.5, 0.3333, 0.1331], ["N", 0.6667, 0.6667, 0.1331], ["N", 0.8333, 1.0, 0.1331], ["N", 0.6667, 0.1667, 0.1331], ["N", 0.8333, 0.5, 0.1331], ["N", 0.0, 0.8333, 0.1331], ["N", 1.0, 0.3333, 0.1331], ["Ga", 0.1667, 0.6667, 0.1778], ["Ga", 0.3333, 1.0, 0.1778], ["Ga", 0.1667, 0.1667, 0.1778], ["Ga", 0.3333, 0.5, 0.1778], ["Ga", 0.5, 0.8333, 0.1778], ["Ga", 0.5, 0.3333, 0.1778], ["Ga", 0.6667, 0.6667, 0.1778], ["Ga", 0.8333, 1.0, 0.1778], ["Ga", 0.6667, 0.1667, 0.1778], ["Ga", 0.8333, 0.5, 0.1778], ["Ga", 0.0, 0.8333, 0.1778], ["Ga", 1.0, 0.3333, 0.1778], ["N", 0.0, 0.5, 0.1924], ["N", 0.1667, 0.8333, 0.1924], ["N", 0.0, 0.0, 0.1924], ["N", 0.1667, 0.3333, 0.1924], ["N", 0.3333, 0.6667, 0.1924], ["N", 0.3333, 0.1667, 0.1924], ["N", 0.5, 0.5, 0.1924], ["N", 0.6667, 0.8333, 0.1924], ["N", 0.5, 0.0, 0.1924], ["N", 0.6667, 0.3333, 0.1924], ["N", 0.8333, 0.6667, 0.1924], ["N", 0.8333, 0.1667, 0.1924], ["Ga", 0.0, 0.5, 0.2371], ["Ga", 0.1667, 0.8333, 0.2371], ["Ga", 0.0, 0.0, 0.2371], ["Ga", 0.1667, 0.3333, 0.2371], ["Ga", 0.3333, 0.6667, 0.2371], ["Ga", 0.3333, 0.1667, 0.2371], ["Ga", 0.5, 0.5, 0.2371], ["Ga", 0.6667, 0.8333, 0.2371], ["Ga", 0.5, 0.0, 0.2371], ["Ga", 0.6667, 0.3333, 0.2371], ["Ga", 0.8333, 0.6667, 0.2371], ["Ga", 0.8333, 0.1667, 0.2371], ["N", 0.1667, 0.6667, 0.2517], ["N", 0.3333, 1.0, 0.2517], ["N", 0.1667, 0.1667, 0.2517], ["N", 0.3333, 0.5, 0.2517], ["N", 0.5, 0.8333, 0.2517], ["N", 0.5, 0.3333, 0.2517], ["N", 0.6667, 0.6667, 0.2517], ["N", 0.8333, 1.0, 0.2517], ["N", 0.6667, 0.1667, 0.2517], ["N", 0.8333, 0.5, 0.2517], ["N", 0.0, 0.8333, 0.2517], ["N", 1.0, 0.3333, 0.2517], ["H", 0.3333, 1.0, 0.2749], ["H", 0.1667, 0.1667, 0.2749], ["H", 0.3333, 0.5, 0.2749], ["H", 0.5, 0.8333, 0.2749], ["H", 0.6667, 0.6667, 0.2749], ["H", 0.6667, 0.1667, 0.2749], ["H", 0.8333, 0.5, 0.2749], ["H", 0.0, 0.8333, 0.2749], ["H", 1.0, 0.3333, 0.2749], ["O", 0.3468, 0.6666, 0.6814], ["O", 0.7283, 0.651, 0.8294], ["O", 0.7983, 0.1667, 0.6844], ["N", 0.6379, 0.1985, 0.7449], ["O", 0.0789, 0.8153, 0.7882], ["Ti", 0.6559, 0.5289, 0.7114], ["O", 0.9863, 0.3752, 0.8754], ["Ti", 0.6643, 0.8335, 0.76], ["O", 0.5019, 0.545, 0.9575], ["O", 0.9918, 0.8544, 0.7262], ["N", 0.5011, 0.9801, 0.685], ["O", 0.0943, 0.3722, 0.8246], ["O", 0.989, 0.0102, 0.6793], ["Ti", 0.5057, 0.1693, 0.8375], ["O", 0.6627, 0.4854, 0.7833], ["O", 0.5179, 0.3266, 0.8233], ["Ti", 0.6723, 0.0058, 0.9364], ["Ti", 0.3554, 0.8223, 0.7105], ["Ti", 0.6399, 0.6545, 0.8669], ["O", 0.0685, 0.1316, 0.8025], ["O", 0.6875, 0.0042, 0.7777], ["N", 0.57, 0.1362, 0.7988], ["N", 0.3388, 0.1656, 0.9538], ["Ti", 0.5526, 0.2832, 0.7772], ["O", 0.2818, 0.8051, 0.9093], ["Ti", 0.5577, 0.5416, 0.8089], ["O", 0.2233, 0.5542, 0.9096], ["Ti", 0.1684, 0.6714, 0.9401], ["Ti", 0.7038, 0.3739, 0.882], ["O", 0.3685, 0.8407, 0.7924], ["Tb", 0.1001, 0.6149, 0.8701], ["O", 0.1952, 0.8108, 0.6835], ["O", 0.2104, 0.6767, 0.7363], ["N", 0.5183, 0.8419, 0.7371], ["O", 0.997, 0.9881, 0.8523], ["N", 0.0079, 0.667, 0.9138], ["Ti", 0.8647, 0.9825, 0.8231], ["Tb", 0.0659, 0.9871, 0.7667], ["O", 0.6559, 0.3277, 0.6837], ["O", 0.6944, 0.6923, 0.732], ["O", 0.5419, 0.6816, 0.7864], ["Ti", 0.836, 0.8421, 0.705], ["N", 0.493, 0.2264, 0.8818], ["Tb", 0.8768, 0.5882, 0.8069], ["Ti", 0.3248, 0.4937, 0.936], ["N", 0.7331, 0.893, 0.8563], ["N", 0.6402, 0.5084, 0.8887], ["O", 0.0514, 0.1533, 0.9064], ["O", 0.1629, 0.8237, 0.9596], ["Ti", 0.334, 0.319, 0.7543], ["O", 0.8097, 0.4929, 0.7282], ["O", 0.525, 0.0171, 0.9575], ["Ti", 0.1472, 0.166, 0.6943], ["Ti", 0.7742, 0.2086, 0.7734], ["Ti", 0.8181, 0.3404, 0.7103], ["O", 0.334, 0.7304, 0.8556], ["O", 0.8409, 0.137, 0.8278], ["Ti", 0.1966, 0.1803, 0.9356], ["O", 0.8212, 0.6708, 0.6832], ["O", 0.8186, 0.1553, 0.959], ["O", 0.8634, 0.4869, 0.8509], ["Tb", 0.9731, 0.3014, 0.9226], ["N", 0.6711, 0.8507, 0.956], ["N", 0.3575, 0.1846, 0.7725], ["N", 0.1898, 0.3407, 0.6814], ["N", 0.4724, 0.5286, 0.8484], ["O", 0.3388, 0.4963, 0.7369], ["O", 0.3626, 0.9614, 0.7376], ["O", 0.2553, 0.2201, 0.8529], ["O", 0.0994, 0.8099, 0.8504], ["Ti", 0.6718, 0.9836, 0.7018], ["O", 0.3145, 0.6496, 0.9607], ["Ti", 0.9065, 0.3271, 0.838], ["O", 0.2974, 0.1496, 0.6805], ["O", 0.1181, 0.6276, 0.8146], ["Ti", 0.6703, 0.7065, 0.9347], ["Tb", 0.31, 0.6237, 0.7746], ["O", 0.1641, 0.1835, 0.7355], ["Ti", 0.9035, 0.9867, 0.8902], ["N", 0.0052, 0.5046, 0.9578], ["Tb", 0.4685, 0.1563, 0.7094], ["Ti", 0.1714, 0.003, 0.8606], ["Ti", 0.0273, 0.8497, 0.9281], ["Ti", 0.4992, 0.9843, 0.7679], ["O", 0.842, 0.8845, 0.788], ["N", 0.7738, 0.3597, 0.9183], ["N", 0.8471, 0.8184, 0.9111], ["Ti", 0.206, 0.8158, 0.8143], ["O", 0.0414, 0.9982, 0.9575], ["O", 0.3226, 0.0134, 0.8361], ["N", 0.5138, 0.5107, 0.6835], ["O", 0.9632, 0.476, 0.6844], ["O", 0.8071, 0.9624, 0.7306], ["Ti", 0.349, 0.5102, 0.6963], ["Tb", 0.3981, 0.0431, 0.9197], ["Ti", 0.8671, 0.5303, 0.9378], ["O", 0.5359, 0.6863, 0.9044], ["O", 0.8516, 0.3696, 0.7983], ["Ti", 0.409, 0.7611, 0.8914], ["O", 0.8994, 0.292, 0.7415], ["N", 0.6962, 0.8604, 0.6797], ["Ti", 0.6895, 0.0367, 0.8685], ["N", 0.8031, 0.0842, 0.9017], ["N", 0.5418, 0.9559, 0.8968], ["N", 0.1809, 0.3363, 0.9561], ["O", 0.3337, 0.3605, 0.9097], ["O", 0.3337, 0.4119, 0.7918], ["Tb", 0.0245, 0.6742, 0.7149], ["O", 0.6953, 0.215, 0.8554], ["Ti", 0.4369, 0.363, 0.8756], ["O", 0.7987, 0.6424, 0.9589], ["O", 0.5107, 0.37, 0.7345], ["N", 0.1659, 0.989, 0.9032], ["Ti", 0.196, 0.2896, 0.8207]]}, "definitions": "The barrier for holes is the channel's valence edge less the insulator's, and that for electrons is the insulator's conduction edge less the channel's. By our own rule, the glass's valence edge passes over one filled level for every 20 anions, which in oxides usually puts it 0.2 to 0.7 eV under the highest, and with nitrogen can put it further. Its conduction edge passes over up to as many empty levels that are spread over fewer than ten atoms.", "run_times": ["r²SCAN and HSE06 on the channel's crystal in our DFT code (4 atoms): 11 s on 16 vCPUs (Intel Xeon).", "melt, quench and vibrations of the glass with PET-MAD, 6 runs (106 atoms): 1,986 to 2,286 s each on 4 vCPUs (AMD EPYC).", "r²SCAN relaxation of the glass in our DFT code, 6 runs (106 atoms): 221 to 423 s each on 16 vCPUs (Intel Xeon).", "levels of the glass in our DFT code, once with HSE06 and twice with dielectric-dependent PBE0, 6 runs (106 atoms): 435 to 721 s each on 16 vCPUs (Intel Xeon).", "melt and quench of the insulator on the channel with PET-MAD, 10 runs (282 atoms): 935 to 2,429 s each on 16 vCPUs (AMD EPYC, Intel Xeon).", "r²SCAN relaxation of the stack in our DFT code, 10 runs (372 atoms): 418 to 1,130 s each on 16 vCPUs (Intel Xeon)."]}